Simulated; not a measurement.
{"formula": "Ca3Ni2Cu2P4", "space_group": "P-3m1", "property": "plasma frequency and Fermi velocity", "method": {"name": "r²SCAN", "program": "The DFT code and BoltzTraP2 26.3.1", "known_error": "In our tests on 28 metals, its plasma frequencies missed the measured ones by 13% in the median and were mostly too high, most of all in the magnets Fe and FeSn, at 1.7 and 2.6 times the measured."}, "notes": ["BoltzTraP2 interpolated the bands from 2484 irreducible k-points. The sums over the Fermi surface are at 300 K, without spin–orbit coupling. The plasma frequency is Drude's, unscreened. All electrons are taken to have one mean free path λ, which isn't calculated. Correlations that make electrons heavier are left out."], "values": {"plasma_frequency_eV": 3.44, "rms_fermi_velocity_1e5_m_per_s": 4.97, "resistivity_times_mean_free_path_1e-16_ohm_m2": 22.5, "lowest_plasma_frequency_eV": 0.37, "highest_plasma_frequency_eV": 4.21, "resistivity_times_mean_free_path_along_best_axis_1e-16_ohm_m2": 15.1, "resistivity_times_mean_free_path_along_worst_axis_1e-16_ohm_m2": null}, "structure": {"cell": {"a": 3.881, "c": 14.601}, "sites": [["Ca", "1a", 0, 0, 0], ["Ca", "2c", 0, 0, 0.2816], ["Ni", "2d", "1/3", "2/3", 0.4448], ["Cu", "2d", "1/3", "2/3", 0.8577], ["P", "2d", "1/3", "2/3", 0.1383], ["P", "2d", "1/3", "2/3", 0.5935]], "relaxed_in": "r²SCAN", "starting_structure": "a calculated one from the Open Quantum Materials Database"}, "ground_state": {"method": "r²SCAN", "program": "dft", "energy_above_hull_meV_per_atom": 50, "magnetic_order": "none"}, "notes_on_the_results": {"notes": ["The plasma frequency is 4.21 eV in the ab plane and 0.37 along c, with a root mean square of 3.44. On their own k-mesh, these sums have 0.32 states per eV and atom at the Fermi level.", "The resistivity times λ is 15.1 × 10⁻¹⁶ Ω m² in the ab plane and 1400 along c, with a harmonic mean of 22.5. A product of over 999 isn't given as a value, since it is only rough, and the k-mesh's noise can make it far too low."]}, "run_times": {"this_property": ["r²SCAN single point with band energies, 10 runs (11 atoms, 300 k-points): from 10 s (bands at 69 k-points) to 30 s (bands at 1,242 k-points) on 16 vCPUs (AMD EPYC), summing to 2.9 min.", "BoltzTraP2, band interpolation and Boltzmann transport, 5 runs (11 atoms, 9 bands): from 4 s (69 irreducible k-points) to 39 s (2,484 irreducible k-points) on 4 vCPUs (Intel Xeon), summing to 59 s.", "Together these used 51 vCPU-minutes."]}}